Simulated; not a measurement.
{"title": "First ligand exchange, on β-Si₃N₄(0001) with 6.0 NH₂ and 6.0 NH per nm²: B(OiPr)₃ binds at N–H and loses OiPr as iPrOH", "sort": "first ligand exchange", "process": "Steps of this sort occur in a precursor's half-cycle of atomic layer deposition. These molecules and this surface are one of many combinations that were calculated for comparison, and need not be a working process.", "equation": "N–H* + B(OiPr)₃ → N–B(OiPr)₂* + iPrOH", "notation": "A star marks what is bound to the surface. OiPr is isopropoxo.", "surface": "β-Si₃N₄(0001) with 6.0 NH₂ and 6.0 NH per nm²", "molecules": ["B(OiPr)₃, triisopropoxyborane", "iPrOH, isopropanol"], "series": [{"series": "on several surfaces: B(OiPr)₃ binds at X–H and loses OiPr as iPrOH", "what_changes": "the surface", "here": "β-Si₃N₄(0001) with 6.0 NH₂ and 6.0 NH per nm²"}, {"series": "on β-Si₃N₄(0001) with 6.0 NH₂ and 6.0 NH per nm²: M(OiPr)₃ binds at N–H and loses OiPr as iPrOH", "what_changes": "the central atom M", "here": "B"}, {"series": "on β-Si₃N₄(0001) with 6.0 NH₂ and 6.0 NH per nm²: BL₃ binds at N–H and loses L as HL", "what_changes": "the ligand L", "here": "OiPr"}], "method": {"slab": "The slab was cut from the bulk crystal, with five atomic planes. Its lowest layers are held at the bulk's places, and their cut bonds are capped with H. Its top was annealed with the learned potential PET-MAD-S 1.6, and r²SCAN+rVV10 then chose among several forms. The cell has r²SCAN+rVV10's own lattice constants. The crystal's own narrow channels run straight through the slab, to its held back. For this record DFT relaxed all but the 60 held atoms of the slab's 159 (Si₄₅N₆₉H₄₅), in a periodic cell of 13.16 by 13.16 Å at 120° (1.50 nm²) that is 27.5 Å high. Any DFT that went into making the slab beforehand, as for its lattice constants, was done in our DFT code, another plane-wave PAW code.", "dft": "Plane-wave PAW DFT in VASP 6.6.1, with a cutoff of 500 eV, the Γ point alone, Gaussian smearing of 0.01 eV and a dipole correction. Each gas is one molecule in a box, at the same cutoff. The PAW datasets are VASP's B_GW, C_GW_new, H_GW, N_GW_new, O_GW_new and Si, whose projectors are applied in real space on slabs. Structures were converged on r²SCAN+rVV10's own forces, to 0.03 eV/Å unless a doubt says otherwise, by our optimiser, in which a learned potential only chooses the next point. Each energy is then a single point from a fresh start, with its total moment held at a whole number. Where a closed shell on a slab had orbitals that polarise easily, or a narrow gap, a start with opposed moments was tried too, and a triplet if that won, if the gap was narrow or, in r²SCAN+rVV10, if one atom had filled and empty levels close together. A molecule with a small gap was tried at other total moments. Other methods began from r²SCAN+rVV10's moments, and on a slab kept an open shell's total. The lowest state is given, and that search can miss a lower one. The values in HSE06-D3(BJ), rev-vdW-DF2 and RPBE are such single points on r²SCAN+rVV10's structures, and not those methods' own minima or saddles. RPBE has no dispersion term, so can put a state that dispersion binds, as it does a large adsorbed molecule, far too high. Short launches in RPBE start each run, seed its spins, and print the charges of r²SCAN+rVV10's orbitals, which they then hold still. Their energies and forces, of which VASP can warn, aren't used.", "search": "Paths were searched with the potential PET-MAD (PET-MAD-S 1.6, learned from r²SCAN without spin), with D3(BJ) added. From 8 choices of reacting atoms it relaxed 224 poses with the bonds half made, tried to climb from 32 of them to saddles, and drove the bonds from 20 other starts, and found 38 paths, repeats included. The choices were of these sorts: at an NH₂ bonded to one Si, with that group's own hydrogen; at an NH bonded to two Si, with that group's own hydrogen; at an NH₂ bonded to one Si, with the proton of a neighbour, an NH bonded to two Si; at an NH bonded to two Si, with the proton of a neighbour, an NH₂ bonded to one Si. A second learned potential made 192 further searches for saddles and relaxed 200 poses of the adsorbed gas. The path that is given began as the second potential's proposal. 6 of the lowest paths were then tried in DFT. The record gives one that runs downhill from the gas if there is one, and otherwise the lowest, preferring those without side reactions. Each saddle has a negative curvature in DFT, and was followed down on both sides. A lower path, or another reaction altogether, may exist. Any barrier between the gas and the path's start wasn't searched for in DFT.", "clusters": "A value “on a cluster” is the slab's in HSE06-D3(BJ), plus the named method's less HSE06-D3(BJ)'s on C9H26BNO3Si, which is cut from each structure around the reacting atoms, with H on its 3 cut bonds. A gas is its own cluster. Those runs are PySCF's, all-electron and scalar-relativistic (X2C), with density fitting and no counterpoise correction. The functionals are in x2c-TZVPPall with added diffuse functions, and the VV10 and rVV10 terms are evaluated on densities that were converged without them. Whatever the cluster leaves out, such as most of a molecule's binding by dispersion, stays the hybrid's. As a test of the cut, the change from r²SCAN+rVV10 to HSE06-D3(BJ) in the barrier differs by 0.02 eV between cluster and slab, or 1% of that value. In six other cases, ωB97M-V's values on a cluster lay a mean 0.07 eV (6%) from its values on the whole slab in our DFT code, mostly binding more, and 0.19 eV (25%) for one adsorption.", "zero_point_terms": "They are harmonic, from the vibrations of 10 atoms at and around the reacting bonds, with all the others held. Each is for r²SCAN+rVV10's own states, and needn't suit a method whose value is between others. None is given for a value whose free molecule isn't wholly among those atoms. DFT's are from central differences of 0.03 Å, which soften the turning of an X–H, so that a free H₂'s or HF's reads up to about 200i cm⁻¹. "}, "known_errors": ["This sort of step missed our check against measurements. Against 4 measured apparent activation energies, of silanes with silica's OH and of water with Al–CH₃, with zero-point terms added, r²SCAN+rVV10 was off by 0.27 eV on average (31% of their mean size), and too low in 2. On the same structures the error was 0.26 eV (30%) in HSE06-D3(BJ), 0.28 eV (33%) in rev-vdW-DF2, 0.48 eV (56%) in RPBE. Of 5 differences over 0.3 eV between those cases, r²SCAN+rVV10 had the right sign in 3, and was off by 0.45 eV (55%) on average. One reference was measured in supercritical CO₂, and one is our slope through two measured rates. No barrier of a metal precursor, or on a nitride, was checked. As a rough test of energies, one molecule's ligand exchanges in r²SCAN+rVV10 released this share of a whole cycle's measured heat, which includes the film's condensation: 72% for Al₂O₃. These checks, and any counts of repeated searches, are from calculations in our DFT code, another code. On our DFT code's structures for 81 cases, VASP's barriers and energies differed from that code's by a mean 0.016 eV in r²SCAN+rVV10 (1.4% of their mean size), by 0.009 eV or less in HSE06-D3(BJ) and RPBE (under 1%), and by 0.031 eV in rev-vdW-DF2 (3%). In the 38 quickest of 64 cases that were repeated whole, r²SCAN+rVV10's values differed by a median 0.013 eV (1%). But three of those searches ended with another path or site, and had values up to fourfold, or 1.5 eV, apart.", "In 97 random steps of this kind, searched with one potential, a second search with twice the tries found a path more than 0.1 eV lower, or one with no barrier, in 16, where barriers averaged 0.9 eV. Three slower ones hadn't ended, and neither search can find a mechanism that wasn't among its routes.", "In our DFT code, a finer k-mesh moved barriers and reaction energies by under 0.01 eV on average (under 1%), and by 0.17 eV at most.", "Energies are electronic ones, extrapolated to no smearing, with no zero-point, thermal or entropy terms and no spin–orbit coupling. They hold for this slab and coverage, and the slab's size wasn't varied for this case."], "doubts": ["Some of these results are doubtful; see the notes after them."], "reacting_bonds": {"site_and_mechanism": "at an NH₂ bonded to one Si, with that group's own hydrogen", "bonds_to_form": ["H137–O164", "B160–N134"], "bonds_to_break": ["N134–H137"], "bonds_free_to_break_or_stay": ["B160–O164"]}, "outcome": "One saddle was found on the path.", "values": [{"quantity": "barrier", "definition": "The energy of the saddle less that of the adsorbed complex. The path itself starts 0.45 eV above the latter, and no barrier between those two was calculated.", "eV": {"r²SCAN+rVV10": 1.42, "HSE06-D3(BJ)": 1.46, "rev-vdW-DF2": 1.39, "RPBE": 2.04, "ωB97M-V on a cluster": 1.51}, "agreement": "The slab's 3 methods with dispersion span 0.07 eV, or 5% of r²SCAN+rVV10's value.", "zero_point_term_to_add_eV": {"r²SCAN+rVV10": -0.12}}, {"quantity": "saddle's energy from the gas", "definition": "The energy of the saddle less that of the reactants apart. It's negative where the saddle lies below the gas's level.", "eV": {"r²SCAN+rVV10": 0.62, "HSE06-D3(BJ)": 0.64, "rev-vdW-DF2": 0.68, "RPBE": 2.52, "ωB97M-V on a cluster": 0.7}, "agreement": "The slab's 3 methods with dispersion agree on the sign, and span 0.06 eV, or 10% of r²SCAN+rVV10's value. RPBE, without dispersion, has the same sign as r²SCAN+rVV10."}, {"quantity": "reverse barrier", "definition": "The energy of the saddle less that of the path's end.", "eV": {"r²SCAN+rVV10": 1.16, "HSE06-D3(BJ)": 1.23, "rev-vdW-DF2": 1.12, "RPBE": 1.55, "ωB97M-V on a cluster": 1.26}, "agreement": "The slab's 3 methods with dispersion span 0.11 eV, or 9% of r²SCAN+rVV10's value.", "zero_point_term_to_add_eV": {"r²SCAN+rVV10": -0.14}}, {"quantity": "largest rise", "definition": "Each method's own largest rise from one state to a later one, between the reactants and the products, among the states that it calculated. In r²SCAN+rVV10 it's from the adsorbed complex to the saddle.", "eV": {"r²SCAN+rVV10": 1.42, "HSE06-D3(BJ)": 1.46, "rev-vdW-DF2": 1.39, "RPBE": 2.52, "ωB97M-V on a cluster": 1.51}, "agreement": "The slab's 3 methods with dispersion span 0.07 eV, or 5% of r²SCAN+rVV10's value.", "zero_point_term_to_add_eV": {"r²SCAN+rVV10": -0.12}}, {"quantity": "adsorption energy", "definition": "The energy of the adsorbed complex less that of the reactants apart. It's negative where the gas binds, before it reacts. Only places near the reacting sites were searched.", "eV": {"r²SCAN+rVV10": -0.8, "HSE06-D3(BJ)": -0.82, "rev-vdW-DF2": -0.71, "RPBE": 0.48, "ωB97M-V on a cluster": -0.81}, "agreement": "The slab's 3 methods with dispersion agree on the sign, and span 0.11 eV, or 14% of r²SCAN+rVV10's value. RPBE, without dispersion, has the opposite sign to r²SCAN+rVV10."}, {"quantity": "reaction energy", "definition": "The energy of the products apart less that of the reactants apart. It's negative where the step releases energy. The surface after was relaxed from this path's end, and may not be in its lowest form.", "eV": {"r²SCAN+rVV10": -0.06, "HSE06-D3(BJ)": -0.16, "rev-vdW-DF2": -0.03, "RPBE": 0.62, "ωB97M-V on a cluster": -0.1}, "agreement": "The slab's 3 methods with dispersion agree on the sign, and span 0.13 eV. RPBE, without dispersion, has the opposite sign to r²SCAN+rVV10."}, {"quantity": "reaction energy before anything leaves", "definition": "The energy of the path's end less that of the reactants apart.", "eV": {"r²SCAN+rVV10": -0.54, "HSE06-D3(BJ)": -0.59, "rev-vdW-DF2": -0.44, "RPBE": 0.97, "ωB97M-V on a cluster": -0.55}, "agreement": "The slab's 3 methods with dispersion agree on the sign, and span 0.15 eV, or 28% of r²SCAN+rVV10's value. RPBE, without dispersion, has the opposite sign to r²SCAN+rVV10."}, {"quantity": "desorption energy of what leaves", "definition": "The energy of the products apart less that of the path's end. It includes the surface's relaxation afterwards, and no barrier to it was searched for.", "eV": {"r²SCAN+rVV10": 0.48, "HSE06-D3(BJ)": 0.43, "rev-vdW-DF2": 0.41, "RPBE": -0.35, "ωB97M-V on a cluster": 0.46}, "agreement": "The slab's 3 methods with dispersion agree on the sign, and span 0.07 eV, or 15% of r²SCAN+rVV10's value. RPBE, without dispersion, has the opposite sign to r²SCAN+rVV10."}], "rate_constants": {"about": "log₁₀ of rates in s⁻¹ over one saddle at one site, by harmonic transition-state theory. Each takes its method's energies, and r²SCAN+rVV10's quantum vibrations of the atoms that the zero-point terms cover, with those under 50 cm⁻¹ raised to that. The spread is that of the methods with dispersion. It isn't the whole error, since tunnelling, other paths, anharmonic motion and the other atoms' entropy are left out. None is given where a barrier is too low for the theory, or from a molecule that the method binds by under 3kT. They haven't been checked against measurements, and aren't rates of growth or etching.", "tables": [{"of": "From the adsorbed complex over the saddle. The molecule can desorb instead, so this doesn't rank gases by how readily they react.", "rates": [{"celsius": 100, "log10_per_second": {"r²SCAN+rVV10": -5.1, "HSE06-D3(BJ)": -5.6, "rev-vdW-DF2": -4.6, "RPBE": null, "ωB97M-V on a cluster": -6.3}, "spread_in_decades": 1.7}, {"celsius": 200, "log10_per_second": {"r²SCAN+rVV10": -1.3, "HSE06-D3(BJ)": -1.8, "rev-vdW-DF2": -1.0, "RPBE": null, "ωB97M-V on a cluster": -2.3}, "spread_in_decades": 1.3}, {"celsius": 300, "log10_per_second": {"r²SCAN+rVV10": 1.1, "HSE06-D3(BJ)": 0.7, "rev-vdW-DF2": 1.4, "RPBE": null, "ωB97M-V on a cluster": 0.3}, "spread_in_decades": 1.1}, {"celsius": 400, "log10_per_second": {"r²SCAN+rVV10": 2.8, "HSE06-D3(BJ)": 2.5, "rev-vdW-DF2": 3.0, "RPBE": null, "ωB97M-V on a cluster": 2.1}, "spread_in_decades": 0.9}]}, {"of": "Backwards from the path's end over the saddle. The molecule can desorb instead, so this doesn't rank gases by how readily they react.", "rates": [{"celsius": 100, "log10_per_second": {"r²SCAN+rVV10": -1.3, "HSE06-D3(BJ)": -2.3, "rev-vdW-DF2": -0.7, "RPBE": null, "ωB97M-V on a cluster": -2.6}, "spread_in_decades": 1.9}, {"celsius": 200, "log10_per_second": {"r²SCAN+rVV10": 1.7, "HSE06-D3(BJ)": 0.9, "rev-vdW-DF2": 2.1, "RPBE": null, "ωB97M-V on a cluster": 0.6}, "spread_in_decades": 1.5}, {"celsius": 300, "log10_per_second": {"r²SCAN+rVV10": 3.6, "HSE06-D3(BJ)": 2.9, "rev-vdW-DF2": 4.0, "RPBE": null, "ωB97M-V on a cluster": 2.7}, "spread_in_decades": 1.3}, {"celsius": 400, "log10_per_second": {"r²SCAN+rVV10": 5.0, "HSE06-D3(BJ)": 4.4, "rev-vdW-DF2": 5.3, "RPBE": null, "ωB97M-V on a cluster": 4.2}, "spread_in_decades": 1.1}]}]}, "notes": ["A separate search over sites and conformers found no product of this equation alone that lies more than 0.05 eV below this path's.", "HSE06-D3(BJ)'s exact exchange is on VASP's coarser grid (PRECFOCK = Fast). "], "states": {"about": "All of these are r²SCAN+rVV10's, unless a key names another method. An atom's number is its place in the cell, and a bonded neighbour is any atom within about 1.3 times the sum of the covalent radii, which at a saddle can be a mere contact. Energies count from the surface before the step, with any arriving gas far away. An imaginary wavenumber is from DFT's curvature along a direction that the optimiser's model gave, so its size is roughly a lower limit. Stiff vibrations are the harmonic ones above 1300 cm⁻¹, of the atoms around the reacting bonds alone. A slab's gap and edges are those of the whole thin slab at its k-points, surface states and underside included, so they aren't the material's own. Where a molecule has no bound empty level, its LUMO is a state of its box. The dipole is the whole cell's, and is positive where its positive end is on top. Bader's charges are from VASP's smooth valence density, in basins that critic2 found, and in tests lay up to 0.23 e from those of our DFT code (about 6% of Si's, and 10% of H's). ", "in_order": [{"state": "the surface before the step", "is": "a minimum", "lengths_Å": {"N134–H137": 1.01}, "stiff_vibrations_per_cm": [1526, 3502, 3602], "bonded_neighbours_Å": {"N134": "H140 1.01, H137 1.01, Si86 1.73", "H137": "N134 1.01"}, "bader_charges_e": {"N134": -1.65, "H137": 0.41}, "gap_eV": {"r²SCAN+rVV10": 3.7, "HSE06-D3(BJ)": 4.14}, "band_edges_from_the_vacuum_eV": {"r²SCAN+rVV10": {"highest_filled": -4.24, "lowest_empty": -0.54}, "HSE06-D3(BJ)": {"highest_filled": -4.87, "lowest_empty": -0.73}}, "dipole_e_Å": 0.75}, {"state": "the arriving gas", "is": "a molecule of BC₉H₂₁O₃", "lengths_Å": {"B160–O164": 1.37}, "stiff_vibrations_per_cm": [1309, 1343, 1378, 1394, 3018], "bonded_neighbours_Å": {"B160": "O164 1.37, O186 1.37, O175 1.37", "O164": "B160 1.37, C162 1.44"}, "bader_charges_e": {"B160": 2.36, "O164": -1.38}, "homo_lumo_gap_eV": {"r²SCAN+rVV10": 6.5, "HSE06-D3(BJ)": 7.02}}, {"state": "the adsorbed complex", "is": "a minimum off the path, the lowest that was found with the gas whole, which may lie at another site", "energy_eV": -0.8, "lengths_Å": {"B160–O164": 1.37, "O186–H147": 2.09, "O175–H137": 2.34}, "stiff_vibrations_per_cm": [1310, 1345, 1362, 1385, 1533, 3021, 3494, 3596], "bonded_neighbours_Å": {"H137": "N134 1.01", "H147": "N143 1.01", "B160": "O164 1.37, O175 1.37, O186 1.37", "O164": "B160 1.37, C162 1.44", "O175": "B160 1.37, C173 1.45", "O186": "B160 1.37, C184 1.45"}, "bader_charges_e": {"H137": 0.44, "H147": 0.47, "B160": 2.36, "O164": -1.38, "O175": -1.38, "O186": -1.38, "sum over the atoms from the gas": -0.02}, "gap_eV": {"r²SCAN+rVV10": 3.53, "HSE06-D3(BJ)": 3.92}, "dipole_e_Å": 0.85}, {"state": "the path's start", "is": "a minimum", "energy_eV": -0.35, "lengths_Å": {"H137–O164": 2.32, "B160–N134": 1.7, "N134–H137": 1.02, "B160–O164": 1.45}}, {"state": "the saddle", "is": "a saddle", "energy_eV": 0.62, "lengths_Å": {"H137–O164": 1.18, "B160–N134": 1.57, "N134–H137": 1.35, "B160–O164": 1.69}, "angles_deg": {"N134–H137–O164": 130, "B160–O164–H137": 70, "H137–N134–B160": 70, "O164–B160–N134": 89}, "imaginary_wavenumber_per_cm": 1203, "stiff_vibrations_per_cm": [1303, 1355, 1396, 1909, 2984, 3373], "bonded_neighbours_Å": {"N134": "H140 1.02, H137 1.35, B160 1.57, Si86 1.76", "H137": "O164 1.18, N134 1.35", "B160": "O175 1.41, O186 1.41, O164 1.69, N134 1.57", "O164": "H137 1.18, C162 1.45, B160 1.69"}, "bader_charges_e": {"N134": -1.89, "H137": 0.56, "B160": 2.36, "O164": -1.26}, "gap_eV": {"r²SCAN+rVV10": 3.76, "HSE06-D3(BJ)": 4.23}, "dipole_e_Å": 0.61}, {"state": "the path's end", "is": "a minimum", "energy_eV": -0.54, "lengths_Å": {"H137–O164": 0.98, "B160–N134": 1.43, "N134–H137": 3.44, "B160–O164": 3.02}, "stiff_vibrations_per_cm": [1321, 1333, 1381, 1430, 2909, 3420, 3522], "bonded_neighbours_Å": {"N134": "H140 1.02, B160 1.43, Si86 1.73", "H137": "O164 0.98", "B160": "O186 1.38, O175 1.38, N134 1.43", "O164": "H137 0.98, C162 1.42"}, "bader_charges_e": {"N134": -2.0, "H137": 0.63, "B160": 2.33, "O164": -1.21}, "gap_eV": {"r²SCAN+rVV10": 3.77, "HSE06-D3(BJ)": 4.25}, "dipole_e_Å": 0.59}, {"state": "the surface after the step", "is": "a minimum", "lengths_Å": {"B160–N134": 1.42}, "stiff_vibrations_per_cm": [1331, 1405, 3390], "bonded_neighbours_Å": {"N134": "H140 1.02, B160 1.42, Si86 1.74", "B160": "O186 1.38, O175 1.39, N134 1.42"}, "bader_charges_e": {"N134": -2.02, "B160": 2.33}, "gap_eV": {"r²SCAN+rVV10": 3.68, "HSE06-D3(BJ)": 4.12}, "band_edges_from_the_vacuum_eV": {"r²SCAN+rVV10": {"highest_filled": -4.28, "lowest_empty": -0.6}, "HSE06-D3(BJ)": {"highest_filled": -4.88, "lowest_empty": -0.76}}, "dipole_e_Å": 0.72}, {"state": "the leaving gas", "is": "a molecule of C₃H₈O", "lengths_Å": {"H137–O164": 0.96}, "stiff_vibrations_per_cm": [1335, 1384, 2947, 3783], "bonded_neighbours_Å": {"H137": "O164 0.96", "O164": "H137 0.96, C162 1.43"}, "bader_charges_e": {"H137": 0.62, "O164": -1.18}, "homo_lumo_gap_eV": {"r²SCAN+rVV10": 6.26, "HSE06-D3(BJ)": 6.87}}]}, "structures": {"about": "Positions in Å of the reacting groups and the atoms that hold them, with the vacuum along +z. The slab is periodic in its plane, so two bonded atoms may be printed a cell apart. The minima and saddles are r²SCAN+rVV10's.", "the path's start": "Si86 1.53 9.85 12.99; N134 1.95 8.91 14.48; H137 2.91 8.57 14.37; H140 1.40 8.04 14.41; B160 2.03 9.45 16.08; C161 4.60 7.72 16.59; C162 4.39 9.17 17.01; C163 4.14 9.29 18.51; O164 3.41 9.86 16.24; H165 3.76 7.11 16.90; H166 5.52 7.33 17.04; H167 4.71 7.64 15.50; H168 5.33 9.72 16.79; H169 4.99 8.87 19.06; H170 4.02 10.34 18.80; H171 3.24 8.74 18.78; C172 -0.28 11.81 17.73; C173 1.10 11.24 17.46; C174 2.14 12.36 17.50; O175 1.11 10.57 16.19; H176 -1.06 11.04 17.66; H177 -0.32 12.25 18.73; H178 -0.52 12.60 17.01; H179 1.34 10.50 18.24; H180 2.11 12.87 18.46; H181 3.14 11.96 17.35; H182 1.93 13.09 16.71; C183 0.85 6.22 17.53; C184 0.55 7.56 16.87; C185 -0.63 8.24 17.55; O186 1.73 8.32 16.92; H187 1.69 5.73 17.02; H188 1.14 6.38 18.57; H189 -0.02 5.55 17.50; H190 0.26 7.37 15.82; H191 -0.37 8.50 18.58; H192 -0.89 9.16 17.02; H193 -1.50 7.58 17.56", "the saddle": "Si86 1.52 9.83 13.05; N134 1.94 8.97 14.53; H137 3.15 9.20 15.09; H140 1.81 7.96 14.38; B160 1.75 9.38 16.03; C161 4.50 7.52 16.64; C162 4.38 8.99 16.99; C163 4.04 9.21 18.45; O164 3.42 9.66 16.14; H165 3.58 6.99 16.90; H166 5.34 7.07 17.19; H167 4.70 7.39 15.57; H168 5.33 9.49 16.77; H169 4.84 8.79 19.08; H170 3.97 10.28 18.69; H171 3.10 8.73 18.71; C172 -0.25 11.82 17.84; C173 1.11 11.22 17.52; C174 2.19 12.29 17.54; O175 1.07 10.60 16.22; H176 -1.03 11.06 17.82; H177 -0.23 12.27 18.83; H178 -0.50 12.60 17.11; H179 1.35 10.44 18.27; H180 2.24 12.77 18.52; H181 3.17 11.86 17.31; H182 1.97 13.06 16.79; C183 0.64 6.21 17.55; C184 0.34 7.53 16.85; C185 -0.85 8.24 17.49; O186 1.52 8.31 16.93; H187 1.50 5.72 17.09; H188 0.87 6.39 18.60; H189 -0.22 5.53 17.50; H190 0.11 7.34 15.79; H191 -0.62 8.48 18.53; H192 -1.08 9.16 16.96; H193 -1.73 7.59 17.47", "the path's end": "Si86 1.53 9.83 13.02; N134 1.98 8.99 14.47; H137 5.18 8.41 15.56; H140 1.82 7.99 14.34; B160 1.90 9.42 15.83; C161 6.12 6.70 17.28; C162 5.64 8.14 17.43; C163 4.98 8.40 18.76; O164 4.70 8.45 16.41; H165 5.27 6.01 17.41; H166 6.88 6.45 18.03; H167 6.55 6.53 16.29; H168 6.52 8.81 17.34; H169 5.65 8.17 19.59; H170 4.68 9.45 18.83; H171 4.08 7.78 18.86; C172 0.74 11.52 17.94; C173 2.15 11.12 17.55; C174 3.14 12.26 17.74; O175 2.20 10.73 16.17; H176 0.04 10.71 17.74; H177 0.69 11.76 19.01; H178 0.42 12.41 17.38; H179 2.46 10.27 18.16; H180 3.14 12.60 18.78; H181 4.15 11.94 17.48; H182 2.87 13.11 17.11; C183 2.11 6.32 17.02; C184 0.99 7.29 16.69; C185 -0.23 7.11 17.57; O186 1.47 8.62 16.87; H187 2.98 6.51 16.40; H188 2.40 6.44 18.07; H189 1.78 5.28 16.89; H190 0.69 7.16 15.64; H191 0.04 7.25 18.62; H192 -1.00 7.84 17.31; H193 -0.65 6.11 17.44"}, "notes_on_the_results": {"doubts": ["The path's start lies 0.45 eV above the adsorbed complex. No path up to it was converged, so a higher saddle may lie there. Or a much easier way may start from that complex."]}, "run_times": ["search for the step's paths with the learned potential PET-MAD and D3(BJ) (193 atoms): 11,231 s on 16 vCPUs (AMD EPYC).", "first guesses at the step's saddles with the learned potential PET-MAD and D3(BJ) (193 atoms): 1,007 s on 16 vCPUs (AMD EPYC).", "searches for saddles and their ends with a learned potential, and not DFT, 3 runs (193 atoms): 52 to 360 s each on one shared H100.", "relaxations with a learned potential, and not DFT, 2 runs (181 to 193 atoms): 41 to 72 s each on one shared H100.", "checks of the proposed structures with the learned potential PET-MAD and D3(BJ), 2 runs (193 atoms): 107 to 2,131 s each on 8 vCPUs (AMD EPYC, Intel Xeon).", "search for the lowest product with the learned potential PET-MAD and D3(BJ) (193 atoms): 1,344 s on 16 vCPUs (Intel Xeon).", "single points of a molecule or a capped cluster in HSE06-D3(BJ), ωB97M-V, r²SCAN+rVV10, in a triple-zeta basis, in PySCF, 2 runs (7 to 12 atoms): 25 to 46 s each on 8 vCPUs (AMD EPYC, Intel Xeon).", "single points of a molecule or a capped cluster in HSE06-D3(BJ), ωB97M-V, r²SCAN+rVV10, in a triple-zeta basis, in PySCF, 5 runs (29 to 41 atoms): 205 to 461 s each on 16 vCPUs (Intel Xeon)."]}